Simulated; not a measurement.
{"formula": "Mg2ZnMoN4", "space_group": "I-42m", "property": "elastic stiffness", "method": {"name": "r²SCAN, from the stresses under strains of about 1% with the atoms relaxed, at 0 K", "program": "dft", "known_error": "In our tests of r²SCAN on semiconductors and insulators without moments, the bulk modulus was typically 6% from the measured one (167 crystals), and the shear modulus 4%, mostly too high (57)."}, "notes": ["The constants are the independent ones, in Voigt's notation, with x along a and y in the plane of a and b.", "The first three moduli are a polycrystal's, as Hill's means of Reuss's and Voigt's bounds, and they give the sound speeds and the Debye temperature. The hydrostatic bulk modulus is a single crystal's, in the limit of zero pressure. The minimum conductivity is Cahill's estimate of what vibrations alone would carry in the same solid fully disordered, at high temperature, and isn't the crystal's.", "An elastically stable crystal can still have unstable vibrations.", "The remaining notes are on the crystal's structure and ground state.", "The gap in r²SCAN is typically 20 to 30% too narrow, by our tests."], "values": {"bulk_modulus_GPa": 140, "shear_modulus_GPa": 63.7, "young_modulus_GPa": 166, "poisson_ratio": 0.3, "elastically_stable": true, "elastic_constants_GPa": {"C11": 192, "C12": 111, "C13": 113, "C33": 201, "C44": 83.2, "C66": 89.3}, "density_g_per_cm3": 4.4, "hydrostatic_bulk_modulus_GPa": 140, "bulk_modulus_bounds_GPa": [140, 140], "shear_modulus_bounds_GPa": [59.8, 67.7], "universal_anisotropy_index": 0.66, "bulk_over_shear_modulus": 2.2, "young_moduli_along_x_y_z_GPa": [111, 111, 117], "linear_compressibilities_along_x_y_z_per_TPa": [2.48, 2.48, 2.18], "longitudinal_sound_speed_km_per_s": 7.15, "transverse_sound_speed_km_per_s": 3.81, "mean_sound_speed_km_per_s": 4.25, "debye_temperature_K": 545, "minimum_lattice_thermal_conductivity_W_per_m_K": 1.5}, "structure": {"cell": {"a": 4.641, "c": 9.326}, "sites": [["Mg", "4d", 0, 0.5, 0.25], ["Zn", "2a", 0, 0, 0], ["Mo", "2b", 0, 0, 0.5], ["N", "8i", 0.2316, 0.2316, 0.3846]], "relaxed_in": "r²SCAN", "starting_structure": "a calculated one from the Alexandria database"}, "ground_state": {"method": "r²SCAN", "program": "dft", "energy_above_hull_meV_per_atom": 34, "magnetic_order": "none"}, "run_times": {"this_property": ["r²SCAN relaxation in a fixed cell for the elastic constants, 2 runs (8 atoms, 200 k-points, 5 steps): 9 to 22 s each on 16 vCPUs.", "r²SCAN relaxation in a fixed cell for the elastic constants, 2 runs (8 atoms, 200 k-points): 31 s (5 steps) and 33 s (6 steps) on 4 vCPUs (Intel Xeon).", "Together these used 13 vCPU-minutes."]}}